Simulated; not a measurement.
{"formula": "Mo8Fe", "space_group": "I4/mmm", "property": "plasma frequency and Fermi velocity", "method": {"name": "r²SCAN", "program": "The DFT code and BoltzTraP2 26.3.1", "known_error": "In our tests on 28 metals, its plasma frequencies missed the measured ones by 13% in the median and were mostly too high, most of all in the magnets Fe and FeSn, at 1.7 and 2.6 times the measured."}, "notes": ["BoltzTraP2 interpolated the bands from 1316 irreducible k-points. The sums over the Fermi surface are at 300 K, without spin–orbit coupling. The plasma frequency is Drude's, unscreened. All electrons are taken to have one mean free path λ, which isn't calculated. Correlations that make electrons heavier are left out.", "These are the figures of the magnetic order that is given, and can change much with that order.", "The remaining notes are on the crystal's structure and ground state.", "r²SCAN puts the magnetic metals Cr, Fe and Co too low in energy beside many of their compounds, so one that has been made can seem unstable, most of all where that element is among its competing phases.", "r²SCAN can give a metal moments that are too large, or that the real one lacks, and can choose the wrong order."], "structure": {"cell": {"a": 9.352, "c": 3.148}, "sites": [["Mo", "8h", 0.3346, 0.3346, 0], ["Mo", "8i", 0.3304, 0, 0], ["Fe", "2a", 0, 0, 0]], "relaxed_in": "r²SCAN", "starting_structure": "a calculated one from the Alexandria database"}, "values": {"plasma_frequency_eV": 3.86, "rms_fermi_velocity_1e5_m_per_s": 4.12, "resistivity_times_mean_free_path_1e-16_ohm_m2": 15.5, "lowest_plasma_frequency_eV": 3.58, "highest_plasma_frequency_eV": 4.37, "resistivity_times_mean_free_path_along_best_axis_1e-16_ohm_m2": 12.6, "resistivity_times_mean_free_path_along_worst_axis_1e-16_ohm_m2": 17.5}, "ground_state": {"method": "r²SCAN", "program": "dft", "energy_above_hull_meV_per_atom": 71, "magnetic_order": "antiferromagnetic"}, "notes_on_the_results": {"notes": ["The plasma frequency is 3.58 eV in the ab plane and 4.37 along c, with a root mean square of 3.86. On their own k-mesh, these sums have 0.51 states per eV and atom at the Fermi level.", "The resistivity times λ is 17.5 × 10⁻¹⁶ Ω m² in the ab plane and 12.6 along c, with a harmonic mean of 15.5."]}, "run_times": {"this_property": ["r²SCAN single point with band energies, 14 runs (18 atoms, 324 k-points, spin-polarised): from 28 s (bands at 42 k-points) to 2.7 min (bands at 262 k-points) on 16 vCPUs, summing to 18 min.", "BoltzTraP2, band interpolation and Boltzmann transport, 5 runs (18 atoms): from 5 s (34 bands, 42 irreducible k-points) to 22 s (36 bands, 1,316 irreducible k-points) on 4 vCPUs (Intel Xeon), summing to 53 s.", "Together these used 5.0 vCPU-hours."]}}